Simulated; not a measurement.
{"formula": "Cu2HgSiS4", "space_group": "Pmn2_1", "property": "point defect", "of": {"defect": "Dy on Hg's site"}, "method": {"name": "r²SCAN supercell at one k-point, searched from several starting structures in PBEsol, corrected for its size, and set against HSE06's band edges, with the 4f electrons of Dy held in the core, as many as Dy³⁺ has", "program": "VASP 6.6.1, with our DFT code for the band edges and the permittivity, and pydefect 0.10.1 for the correction", "known_error": "This sort of defect wasn't checked systematically, but donors' levels deeper than 0.1 eV were 0.4 eV from measured ones on average, and anion vacancies' 0.6 eV; any level at which the 4f shell of Dy gains or loses an electron is missing, and so is any charge that needs one; formation energies were 0.5 eV off for Schottky and Frenkel pairs, nearly all in halides, and a like calculation of neutral oxygen vacancies was 0.8 eV off."}, "notes": ["Charges from +1 to −1 were calculated, in a supercell of 64 atoms whose images lie 11.8 Å apart. There, at one mean-value k-point, away from Γ, VASP relaxed nine defect structures with PBEsol, and then, with r²SCAN, the best at each charge that the defect held. A relaxation stops, often at its first step in the second functional, once it is predicted to gain under 4 meV more in the first or 8 meV in the second, and that gain is counted. One that runs out of steps may have up to 50 meV left. The size correction (after Kumagai and Oba) uses a static permittivity of 10.2 to 15.0 by axis.", "The 4f electrons of Dy are held in the core, so any band edge, level or trapping that they would bring is left out.", "Only the nearest neighbours are listed, so longer bonds may be left out.", "The remaining notes are on the crystal's structure and ground state.", "r²SCAN puts Cu's and Ag's filled d levels too high, so such a compound's gap is typically 0.6 to 1.1 eV too narrow, and can close."], "caution": "Some of these results are doubtful; see the notes after them.", "structure": {"cell": {"a": 7.609, "b": 6.447, "c": 6.266}, "sites": [["Cu", "4b", 0.2489, 0.1734, 0], ["Hg", "2a", 0, 0.3478, 0.4948], ["Si", "2a", 0, 0.6813, 0.0055], ["S", "2a", 0, 0.3576, 0.0893], ["S", "2a", 0, 0.7116, 0.6647], ["S", "4b", 0.2228, 0.8407, 0.1362]], "relaxed_in": "r²SCAN", "starting_structure": "a calculated one from the Materials Project"}, "values": {"host_band_gap_eV": 1.64, "stable_charges": [1, 0], "further_charges_may_be_stable": true, "transition_levels": [{"charges": "+1/0", "above_valence_band_eV": null, "below_conduction_band_eV": null}], "formation_energy_with_fermi_level_at_valence_band_top_eV": {"+1": 0.41, "0": null, "-1": 3.47}, "formation_energy_with_fermi_level_in_mid_gap_eV": 1.23, "growth_for_these_energies": {"favours_the_defect": "most", "chemical_potentials_from_elements_at_0_K_eV": {"Dy": -5.41, "Hg": 0.0}, "in_equilibrium_with": ["elemental Hg", "solid SiS₂ from the Materials Project", "solid Cu₃SiS₄ from Alexandria", "solid Dy₃CuSiS₇ from the Materials Project"]}, "unpaired_electrons_outside_4f_shells": {"+1": 0, "0": 1}}, "ground_state": {"method": "r²SCAN", "program": "our DFT code", "energy_above_hull_meV_per_atom": 0, "magnetic_order": "none"}, "notes_on_the_results": {"notes": ["Aligned by the mean electrostatic potential, HSE06's valence-band top lies 0.72 eV below r²SCAN's, and its conduction-band bottom 0.17 eV above r²SCAN's, whose gap is 0.75 eV with the supercell's settings. These values leave out spin–orbit coupling, which hardly changes the ground state's gap. Unless it is said below, a deep level stays put while those edges move, so its depth changes by that edge's shift.", "It isn't known whether the defect can turn negative.", "At a charge of +1, it has 4 S at 2.59 to 2.65 Å, where Hg had 4 S at 2.54 to 2.59 Å. At a charge of 0 the defect has the localised electron. 36% of its orbital is on one Hg, with 31% in all on four S nearby. The Hg's 4 bonds to S, of 2.58 Å, lengthen by between 0.12 and 0.27 Å.", "At a charge of −1 it or the atoms near it can rearrange, but the best such structure that was found misses being stable by 0.03 eV where it comes nearest: it has 5 S at 2.65 to 2.74 Å, where Hg had 4 S at 2.54 to 2.59 Å, and lies 0.4 Å off the site.", "The following capture's numbers are only for information, and aren't settled, since the energy of one of its two charges isn't. At a charge of 0 the defect can capture a hole from the valence-band top, which frees 1.40 eV. The atoms then move, by 6.3 amu^½ Å in mass-weighted distance, and give 0.40 eV to phonons, so the emission peaks at 0.99 eV. Of that relaxation, 0.06 eV is the correction for the cell's size, mostly for the ions' polarisation beyond it. The motion and its forces are only those within the cell. By the forces that set off that motion, the phonons' mean energy is 30 meV, and so the Huang–Rhys factor is 14. That makes the band 0.26 eV wide at half its height in the cold, and 0.36 eV at 300 K. The two states' parabolas cross 0.61 eV up, which is the classical barrier to capture without light. Any error in HSE06's gap passes into these energies.", "At a charge of 0 the electron is loosely trapped. In our tests such ones came out up to 1.1 eV deeper than in HSE06, so that charge's energy and levels aren't settled.", "These numbers aren't settled, and are only for information. With the Fermi level at the valence-band top, the formation energy came out at 1.81 eV at a charge of 0. A localised carrier's energy is from an orbital of the distorted cell without it, and moves with its band edge from r²SCAN to HSE06. Counted from the valence-band top, the runs put the level (+1/0) at 1.40 eV."]}, "run_times": {"this_property": ["Our DFT code, r²SCAN single point (16 atoms, 36 k-points): 13 s on 4 vCPUs (AMD EPYC).", "Our DFT code, HSE06 single point with band energies (16 atoms, 54 k-points, bands at 2 k-points): 2.4 min on 16 vCPUs (AMD EPYC).", "Our DFT code, r²SCAN single point with band energies (16 atoms, 64 k-points, bands at 4 k-points): 13 s on 4 vCPUs (AMD EPYC).", "Our DFT code, r²SCAN DFPT Γ-point phonons, permittivity and Born charges with their ground state (16 atoms, 120 k-points, 504-point k-mesh for the density and further k-points of its own for the field's response): 3.1 min on 16 vCPUs (AMD EPYC).", "pydefect, finite-size charge corrections, 12 runs: 2 to 3 s each on 4 vCPUs (Intel Xeon), summing to 26 s.", "Its runs, timed or not, include those on the perfect crystal, and any on an element, but not those behind its hull of competing phases."]}}